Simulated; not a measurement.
{"formula": "Ti3Ni4Zn", "space_group": "R-3m", "property": "orbital make-up of the electronic states", "method": {"name": "r²SCAN, with Löwdin's projections of the states", "program": "our DFT code", "known_error": "In our tests on 61 crystals, our DFT code and VASP agreed within 0.05 eV on a centre and 1 point on a share nine times in ten, but another choice of orbitals often changes a share by 10 to 60% of itself, and typically moves a centre by 0.1 eV, or by 0.3 for an early metal's d and 0.7 for a metal's p."}, "notes": ["Our DFT code projects the states on free atoms' orbitals, made orthogonal by Löwdin's method, and our own script averages over energy, so counts and shares are approximate.", "A shell's centre is the mean energy of the middle 80% of its filled states, over all its element's atoms, and its marks are the means around their 10% and 90% points. Its count includes its share of the bonds, so a formally empty shell has one too.", "In our tests against measurement (in arXiv:1505.05245 and arXiv:2007.11150), r²SCAN put the d states of Zn and Cd 1.6 to 3.2 eV too high.", "Energies are from the Fermi level, and states are counted down to −12 eV, or −17 for Ti 3d and Zn 3d. A shell may have gaps between its marks, so its centre is a mean and needn't be a level. Weight in a distant band can pull a mark far out, and the centre too.", "Densities of states are of both spins, and are converged to about 5%, except beside narrow peaks and in dips. Those at the Fermi level are averaged over about 0.1 eV, so beside a steep edge they take in its tail.", "The rest of the states lies in shells that aren't named, such as most elements' outer s, or in no orbital, as between the atoms. Most metals' empty p shells aren't projected on, so their neighbours' counts and shares take in part of that weight."], "structure": {"cell": {"a": 4.17, "c": 20.576}, "sites": [["Ti", "3a", 0, 0, 0], ["Ti", "6c", 0, 0, 0.2442], ["Ni", "6c", 0, 0, 0.1205], ["Ni", "6c", 0, 0, 0.3676], ["Zn", "3b", 0, 0, 0.5]], "relaxed_in": "r²SCAN", "starting_structure": "a calculated one from the Alexandria database"}, "values": {"filled_shells": {"Ti 3d": {"electrons_per_atom": 3.0, "centre_eV": -2.48, "lower_mark_eV": -4.4, "upper_mark_eV": -0.4}, "Ni 3d": {"electrons_per_atom": 8.8, "centre_eV": -2.48, "lower_mark_eV": -3.6, "upper_mark_eV": -1.2}, "Zn 3d": {"electrons_per_atom": 9.9, "centre_eV": -7.33, "lower_mark_eV": -7.4, "upper_mark_eV": -7.1}}, "states_at_the_fermi_level_per_eV_per_atom": 0.81, "mean_states_per_eV_per_atom_in_ranges_from_the_fermi_level": {"−1.5 to 0 eV": 0.65, "−0.3 to 0 eV": 0.71, "0 to 0.3 eV": 1.03, "0 to 1.5 eV": 1.05}, "shares_at_the_fermi_level_percent": {"Ti 3d": 50, "Ni 3d": 33, "the rest": 17}, "states_at_the_fermi_level_per_eV_per_atom_of_its_element": {"Ti 3d": 1.09, "Ni 3d": 0.54, "Zn 3d": 0.011}}, "ground_state": {"method": "r²SCAN", "program": "our DFT code", "energy_above_hull_meV_per_atom": 30, "magnetic_order": "none"}, "notes_on_the_results": {"notes": ["Within 1.5 eV of the Fermi level the density of states, per eV and atom and averaged over about 0.1 eV, is highest (1.37) at +1.15 eV. Within 1.5 eV of the Fermi level it is lowest (0.27) at −1.10 eV."]}, "run_times": {"this_property": ["Our DFT code, r²SCAN single point with density of states (8 atoms, 10×10×10 k-mesh, 18×18×18 k-mesh for the density of states): 30 s on 16 vCPUs (AMD EPYC)."]}}